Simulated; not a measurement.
{"material": "Two layers of PtS₂, antiparallel, at −4% biaxial strain", "series": ["Two layers of PtS₂, antiparallel: the biaxial strain changes"], "method": "Plane-wave PAW DFT in VASP, with static nuclei and a dipole correction, for a free-standing stack. It's relaxed in r²SCAN+rVV10 at 400 eV and 12×12 k-points, and again in each of rev-vdW-DF2, optB86b-vdW and LDA, on that method's own lattice. The lattice is the lone layer's, with the stated strain (positive is tensile). HSE06-D3(BJ) gives single points on the r²SCAN+rVV10 structures, at 350 eV and 9×9 k-points. Levels are generalised Kohn–Sham ones, on the mesh and the lines of symmetry, or for HSE06 on its mesh and at the main method's edges and valleys. Spin–orbit coupling is left out unless it's named, and starts with spin were tried in r²SCAN+rVV10. Each layer's type of structure is assumed, and it may never have been made in that form. The whole upper layer is shifted along the cell's long diagonal, and at each shift only its mean place in the plane is held. Each stacking keeps its symmetry, which in the hollows is threefold. Barriers and stresses are read from a Fourier series through those energies and slopes. Real bilayers switch by moving their walls, so the barrier gives no coercive field. The FFT grids are set by hand, so that compared runs share them, and VASP warns wherever one is under its accurate size.", "definitions": "In the eclipsed stacking the facing anions lie over each other, and the hollow ones are a third and two thirds of the cell's long diagonal from it. A stacking's letters are its planes' sites from the bottom, with capitals for the anions and a space between layers. Two layers are parallel if the sites run the same way from the first plane of each to its second. The binding energy is against the layers alone on the same lattice, per area of one interface, and a spacing is between the facing planes of atoms. The potential's step is the electrostatic potential in the vacuum above less that below, and so is positive where the dipole points up. An electron's vacuum level is that much higher below than above. The polarisation is the dipole per area, which is ε₀ times the step. The moved electrons are those that cross the middle of a gap as the layers are put together.", "known_errors": ["Against measurements, r²SCAN+rVV10's mean absolute error, as a share of their mean, is 16% for the steps of BN's and four dichalcogenides' parallel stacks of 2 to 6 layers (chiefly Wang et al., arXiv:2108.07659, and Cao et al., arXiv:2407.20303; 14 values, mostly too low; 18% in changes between like cases, with 13 of 16 the right way; mark met); 2.8% for a BN bilayer's steps up to 1.7 GPa (arXiv:2609.30491; 5 values, mostly too high; 13% in changes between like cases, with 10 of 10 the right way; mark met); 6% for the splittings at K between the layers of WSe₂ (2 values; 36% in changes between like cases, with 1 of 1 the right way; mark met); 7% for bilayers' shear modes (10 values, mostly too low; 29% in changes between like cases, with 4 of 4 the right way; mark met); 6% for their breathing modes (7 values, mostly too low; 48% in changes between like cases, with 5 of 5 the right way; mark met); 51% for a shear wall's width in WS₂ (Weston et al., arXiv:1911.12664, who don't define it; 1 value, too high; mark missed); 0.3% for hexagonal layers' lattice constants, against their bulk crystals' (11 values, mostly too high; 2.2% in changes between like cases, with 53 of 53 the right way; mark met); 1.6% for the distances between layers' middles, against their bulk crystals' (13 values, mostly too high; 3.4% in changes between like cases, with 67 of 67 the right way; mark met). The marks are our own, and were set beforehand.", "Barriers and binding energies weren't checked against measurements. In an early sample of these bilayers, the bridge's energy differs from the RPA's by 6% (40 cases, and 30% at worst) in r²SCAN+rVV10, and by 77% (40 cases, mostly above, and 124% at worst) in HSE06-D3(BJ). Neither the RPA nor HSE06-D3(BJ) has its own spacings, on which that energy depends steeply.", "The LDA has no long-range dispersion. Its binding energies in an early sample of bilayers differ from r²SCAN+rVV10's by 34% (144 cases, mostly below, and 50% at worst).", "In an early sample, Quantum ESPRESSO differs from VASP by 7% (47 cases, mostly below, and at worst −9.9 against +1.9 mV) in the step, and 11% (56 cases, mostly below, and 18% at worst) in the bridge's energy. Each such percentage is the sum of the differences' sizes over the sum of the values'. A later case can differ by more than the sample's worst.", "A Janus layer's own step differs between the codes through Quantum ESPRESSO's potentials, which were made for PBE. In one MoSSe layer its step is 11% under VASP's with PseudoDojo's and 5% over with SG15's, while harder potentials move VASP's by under 2%.", "Band edges and gaps weren't checked against measurements. These methods' gaps, HSE06's included, are usually under a free layer's quasiparticle gap."], "layers_from_the_bottom": [{"layer": "PtS₂", "structure": "octahedral (T)", "r²SCAN+rVV10": {"own_lattice_constant_A": 3.527, "strain_percent": -4.0, "size_of_its_own_step_V": 0.0}}], "symmetry": "The two hollow stackings are each other's mirror images, with the same energy and opposite dipoles. So only the first is listed, and the bridge and the eclipsed stacking have no vertical dipole.", "lattice_constant_A": {"r²SCAN+rVV10": 3.386, "rev-vdW-DF2": 3.405, "optB86b-vdW": 3.402, "LDA": 3.378}, "binding_energy_in_the_lower_hollow_meV_per_A2": {"r²SCAN+rVV10": 19.26, "LDA": 12.48}, "stackings": {"first hollow": {"sites": "AbC AcB", "spacing_A": {"r²SCAN+rVV10": 3.054, "rev-vdW-DF2": 2.928, "optB86b-vdW": 2.941, "LDA": 2.763}, "potential's_step_mV": {"r²SCAN+rVV10": 77.6, "rev-vdW-DF2": 91.0, "optB86b-vdW": 87.8, "LDA": 128.1, "HSE06-D3(BJ)": 72.4}, "upward_force_left_on_the_upper_layer_eV_per_A_per_cell": {"HSE06-D3(BJ)": -0.122}, "electrons_moved_up_1e12_per_cm2": {"r²SCAN+rVV10": [-2.35]}, "rise_of_the_mean_potential_at_the_atoms_between_the_layers_mV": {"r²SCAN+rVV10": 71.7, "rev-vdW-DF2": 83.1, "rev-vdW-DF2 with spin–orbit coupling": 85.2, "optB86b-vdW": 80.3, "LDA": 117.5, "HSE06": 67.4}, "shear_mode_of_rigid_layers_per_cm": {"r²SCAN+rVV10": 16.9, "rev-vdW-DF2": 18.3, "optB86b-vdW": 18.1, "LDA": 21.1}, "breathing_mode_of_rigid_layers_per_cm": {"r²SCAN+rVV10": 27.0, "rev-vdW-DF2": 27.7, "optB86b-vdW": 27.4, "LDA": 29.0}, "gap_eV": {"r²SCAN+rVV10": 1.415, "rev-vdW-DF2": 1.119, "rev-vdW-DF2 with spin–orbit coupling": 1.045, "optB86b-vdW": 1.143, "LDA": 0.955, "HSE06": 2.07}, "valence_and_conduction_edges_against_the_vacuum_above_eV": {"r²SCAN+rVV10": [-6.161, -4.746], "rev-vdW-DF2": [-6.01, -4.891], "rev-vdW-DF2 with spin–orbit coupling": [-5.953, -4.908], "optB86b-vdW": [-5.977, -4.834], "LDA": [-5.844, -4.889], "HSE06": [-6.518, -4.449]}, "their_places": {"r²SCAN+rVV10": ["0.29 of the way from Γ to K, with 55% and 45% on the layers from the bottom", "0.71 of the way from Γ to K, with 27% and 73% on the layers from the bottom"], "rev-vdW-DF2 with spin–orbit coupling": ["0.29 of the way from Γ to K, with 58% and 42% on the layers from the bottom", "0.71 of the way from Γ to K, with 30% and 70% on the layers from the bottom"], "HSE06": ["0.29 of the way from Γ to K, with 55% and 45% on the layers from the bottom", "0.71 of the way from Γ to K, with 30% and 70% on the layers from the bottom"]}}, "bridge": {"sites": "midway between the hollows", "energy_over_the_first_hollow_meV_per_cell": {"r²SCAN+rVV10": 16.27, "LDA": 23.24, "HSE06-D3(BJ)": 29.3}, "spacing_A": {"r²SCAN+rVV10": 3.18, "LDA": 2.938}, "upward_force_left_on_the_upper_layer_eV_per_A_per_cell": {"HSE06-D3(BJ)": -0.115}}, "eclipsed": {"sites": "AbC CbA", "energy_over_the_first_hollow_meV_per_cell": {"r²SCAN+rVV10": 74.1, "optB86b-vdW": 80.31, "LDA": 81.28, "HSE06-D3(BJ)": 135.46}, "spacing_A": {"r²SCAN+rVV10": 3.743, "rev-vdW-DF2": 3.666, "optB86b-vdW": 3.664, "LDA": 3.664}, "upward_force_left_on_the_upper_layer_eV_per_A_per_cell": {"HSE06-D3(BJ)": -0.093}}}, "sliding_between_the_hollows": {"change_in_the_step_from_the_first_to_the_second_mV": {"r²SCAN+rVV10": -155.2, "rev-vdW-DF2": -181.9, "optB86b-vdW": -175.7, "LDA": -256.2, "HSE06-D3(BJ)": -144.9}, "half_the_change_in_polarisation_pC_per_m": {"r²SCAN+rVV10": 0.687, "rev-vdW-DF2": 0.805, "optB86b-vdW": 0.778, "LDA": 1.134, "HSE06-D3(BJ)": 0.641}, "methods_agree_on_that_change's_sign": "yes", "barrier_from_the_lower_hollow_meV_per_cell": {"r²SCAN+rVV10": 16.27, "LDA": 23.24}, "barrier_from_the_lower_hollow_meV_per_A2": {"r²SCAN+rVV10": 1.639, "LDA": 2.352}, "largest_shear_stress_out_of_the_lower_hollow_MPa": {"r²SCAN+rVV10": 425.0, "optB86b-vdW": 477.0, "LDA": 624.0}}, "lone_wall_between_opposite_domains": {"model": "These are worked out from each method's sliding curve and the layer's stiffness, by the continuum Frenkel–Kontorova model of two flat sheets that share the strain, and not from a cell with a wall in it. A shear wall runs along the slip, and a tensile one across it. The width is the slip over its steepest gradient.", "layer's_C11_and_C12_N_per_m": {"r²SCAN+rVV10": [104.6, 36.3], "rev-vdW-DF2": [91.7, 32.5], "optB86b-vdW": [92.0, 32.8], "LDA": [93.0, 34.3]}, "shear_wall's_energy_eV_per_nm": {"r²SCAN+rVV10": 0.774, "rev-vdW-DF2": 0.78, "optB86b-vdW": 0.769, "LDA": 0.869}, "shear_wall's_width_nm": {"r²SCAN+rVV10": 3.53, "rev-vdW-DF2": 3.08, "optB86b-vdW": 3.12, "LDA": 2.72}, "tensile_wall's_energy_eV_per_nm": {"r²SCAN+rVV10": 1.355, "rev-vdW-DF2": 1.373, "optB86b-vdW": 1.356, "LDA": 1.547}, "tensile_wall's_width_nm": {"r²SCAN+rVV10": 6.17, "rev-vdW-DF2": 5.42, "optB86b-vdW": 5.49, "LDA": 4.84}}, "r²SCAN+rVV10_along_the_long_diagonal": {"shift_from_the_eclipsed_stacking_A": [0.0, 0.978, 1.955, 2.444, 2.933], "energy_meV_per_cell": [74.1, 48.18, 0.0, 9.37, 16.27], "spacing_A": [3.743, 3.467, 3.054, 3.125, 3.18], "potential's_step_mV": [0.0, 11.6, 77.6, 48.7, 0.0]}, "r²SCAN+rVV10_structure_in_the_first_hollow": {"cell_A": [[2.9325, -1.6931, 0.0], [2.9325, 1.6931, 0.0], [0.0, 0.0, 23.0]], "fractional_positions": {"S": "0.0000 0.0000 0.3181; 0.6667 0.6667 0.4336; 0.0000 0.0000 0.5664; 0.3333 0.3333 0.6819", "Pt": "0.3333 0.3333 0.3760; 0.6667 0.6667 0.6241"}}, "run_times": ["r²SCAN+rVV10 relaxation in VASP, 8 runs (3 to 6 atoms): 41 to 504 s each on 8 vCPUs (AMD EPYC).", "r²SCAN+rVV10 relaxation in VASP, 4 runs (6 atoms): 264 to 510 s each on 16 vCPUs (AMD EPYC, Intel Xeon).", "r²SCAN+rVV10 single point and bands in VASP (6 atoms): 253 s on 16 vCPUs (AMD EPYC).", "r²SCAN+rVV10 single points in VASP (6 atoms): 506 s on 8 vCPUs (AMD EPYC).", "rev-vdW-DF2 relaxation in VASP, 10 runs (3 to 6 atoms): 29 to 262 s each on 8 vCPUs (AMD EPYC, Intel Xeon).", "rev-vdW-DF2 single point and bands in VASP (6 atoms): 81 s on 8 vCPUs (Intel Xeon).", "rev-vdW-DF2 single point and bands with spin–orbit coupling in VASP (6 atoms): 255 s on 16 vCPUs (Intel Xeon).", "rev-vdW-DF2 single points in VASP (6 atoms): 326 s on 8 vCPUs (AMD EPYC).", "optB86b-vdW relaxation in VASP, 10 runs (3 to 6 atoms): 31 to 298 s each on 8 vCPUs (AMD EPYC, Intel Xeon).", "optB86b-vdW single point and bands in VASP (6 atoms): 86 s on 8 vCPUs (AMD EPYC).", "optB86b-vdW single points in VASP (6 atoms): 189 s on 8 vCPUs (AMD EPYC).", "LDA relaxation in VASP, 10 runs (3 to 6 atoms): 20 to 298 s each on 8 vCPUs (AMD EPYC, Intel Xeon).", "LDA single point and bands in VASP (6 atoms): 97 s on 8 vCPUs (AMD EPYC).", "LDA single points in VASP (6 atoms): 115 s on 8 vCPUs (AMD EPYC).", "HSE06-D3(BJ) single point in VASP, 3 runs (6 atoms): 309 to 745 s each on 32 vCPUs (AMD EPYC, Intel Xeon).", "r²SCAN+rVV10 single points with spin in VASP (6 atoms): 357 s on 8 vCPUs (AMD EPYC).", "r²SCAN+rVV10 single points of the layers, together and alone, in VASP (6 atoms): 135 s on 8 vCPUs (AMD EPYC)."]}